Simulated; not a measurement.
{"formula": "Cu2In2O5", "space_group": "Pna2_1", "property": "surface energy and band edges", "of": {"face": "(1 0 0)", "termination": "half a plane of O, with Cu at 0.65 Å, In at 1.16 Å, half a plane of O at 1.57 Å, O at 2.07 Å, 2 O at 2.61 Å, In at 2.99 Å, Cu at 3.29 Å, Cu at 3.50 Å, In at 3.80 Å, 2 O at 4.18 Å, O at 4.72 Å, 2 O at 5.25 Å, In at 5.63 Å, Cu at 5.94 Å, Cu at 6.14 Å, In at 6.45 Å, 2 O at 6.83 Å and O at 7.36 Å beneath it as cut"}, "method": {"name": "r²SCAN on a slab, with HSE06 for the band edges that are marked so", "program": "dft", "known_error": "Magnets with a gap are untested, and on ten faces of other crystals ionisation energies were on average 0.8 eV too low in r²SCAN and 0.4 eV off in HSE06, and up to 1.7 and 1.1 too low."}, "notes": ["The slab was started in the crystal's magnetic order, and no other was tried at the face.", "The band edges are the crystal's own, and leave out the face's states in the gap.", "The moments are sizes, for each element's outermost atoms, however deep those lie. Each is within a sphere whose radius is about 0.4 of its atom's shortest bond, so a change in that bond at the face changes the value by that alone.", "The cut isn't flat, but goes round some atoms.", "The cut breaks 9.9 Cu–O (1.92 Å) and 4.9 In–O (2.14 Å) bonds per nm², for the two new faces together.", "The slab's atoms weren't shaken in DFT, so any distortion that orders the orbitals at the face may have been missed. In our tests with a U on six faces whose ions have a choice of orbitals, shaking lowered two surface energies, by 12 and 23%.", "The slab is bare and stoichiometric. A learned potential (PET-OMat) chose its cut and starting positions, from which r²SCAN relaxed it, with its middle held. A reconstruction may have been missed.", "The remaining notes are on the crystal's structure and ground state.", "r²SCAN can choose the wrong magnetic order, or give one to a crystal that really has none."], "caution": "The crystal's structure or ground state is in some doubt; see the notes after the results.", "structure": {"cell": {"a": 10.577, "b": 3.296, "c": 12.3}, "sites": [["Cu", "4a", 0.0095, 0.1627, 0], ["Cu", "4a", 0.24, 0.3471, 0.1062], ["In", "4a", 0.0384, 0.291, 0.7181], ["In", "4a", 0.2116, 0.2888, 0.3885], ["O", "4a", 0.071, 0.2112, 0.1503], ["O", "4a", 0.0775, 0.7758, 0.3594], ["O", "4a", 0.1244, 0.1897, 0.5528], ["O", "4a", 0.1724, 0.7915, 0.7467], ["O", "4a", 0.1787, 0.2955, 0.9557]], "relaxed_in": "r²SCAN", "starting_structure": "a measured one from the Crystallography Open Database", "slab": {"atoms": 72, "thickness_A": 21.2, "surface_cell": {"a": 3.3, "b": 12.3, "gamma": 90.0}}}, "values": {"surface_energy_J_per_m2": 1.38, "ionisation_energy_eV": 6.01, "electron_affinity_eV": 4.95, "ionisation_energy_hse06_eV": 6.96, "electron_affinity_hse06_eV": 4.5, "gap_at_face_eV": 0.81, "empty_surface_states_below_conduction_bottom_eV": 0.24, "tensile_surface_stress_averaged_over_directions_N_per_m": 0.3, "outer_atoms_move_out_from_slab_middle_A": {"O": -0.08}, "moment_within_spheres_of_topmost_atoms_μB": {"Cu": 0.55}, "their_moment_within_spheres_in_the_crystal_μB": {"Cu": 0.65}}, "ground_state": {"method": "r²SCAN", "program": "dft", "energy_above_hull_meV_per_atom": 25, "magnetic_order": "antiferromagnetic"}, "notes_on_the_results": {"notes": ["The remaining notes are on the crystal's structure and ground state.", "Without a U, the gap in r²SCAN of a compound with moments on an open d shell can be several times too narrow."]}, "run_times": {"this_property": ["The learned potential PET-OMat, first guess at the structure, which DFT may not use (36 atoms): 10 s on 4 vCPUs (AMD EPYC).", "The learned potential PET-OMat, screening and relaxations of candidate slabs, 4 runs: from 1.7 min (at most 96 atoms, 1 face) to 8.2 min (at most 191 atoms, 8 faces) on 16 vCPUs, summing to 16 min.", "r²SCAN relaxation in a fixed cell, 6 runs (spin-polarised, cell with vacuum): from 32 s (36 atoms, 10 k-points, 4 steps) to 11 min (216 atoms, 4 k-points, 8 steps) on 16 vCPUs (AMD EPYC), summing to 23 min.", "r²SCAN single point, 14 runs (spin-polarised): from 24 s (36 atoms, 10 k-points, cell with vacuum) to 14 min (216 atoms, 9 k-points, cell with vacuum) on 16 vCPUs (AMD EPYC), summing to 34 min.", "r²SCAN single point with band energies, 4 runs (spin-polarised): from 22 s (36 atoms, 24 k-points, bands at 1 k-point) to 26 min (216 atoms, 9 k-points, bands at 14 k-points, cell with vacuum) on 16 vCPUs (AMD EPYC), summing to 35 min.", "HSE06 single point with band energies (36 atoms, 24 k-points, bands at 2 k-points, spin-polarised): 81 s on 32 vCPUs (AMD EPYC).", "HSE06 single point, out of memory (144 atoms, 4 k-points, spin-polarised, cell with vacuum): 78 s on 16 vCPUs (AMD EPYC).", "HSE06 single point, 2 runs (36 atoms, 10 k-points, spin-polarised, cell with vacuum): 28 to 35 min each on 16 vCPUs (AMD EPYC).", "Together these used 47 vCPU-hours.", "These runs were for 3 cuts of its faces together."]}}